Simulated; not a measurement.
{"material": "amorphous Al₇₈Si₂₂ oxide", "family": "silicate glasses and oxynitrides", "design": {"base": "Al", "second": "Si", "second_percent": 22, "third": null, "third_percent": 0, "fourth": null, "fourth_percent": 0, "nitrogen": 0}, "nominal_atomic_percent": {"Al": 29.89, "O": 61.69, "Si": 8.43}, "method": "One cell of this glass, which learned potentials quenched from the melt and DFT then relaxed. One cell's values scatter about the glass's. Springs kept the hot anions from pairing. So fast a quench leaves more disorder than a real glass has, and the composition may really crystallise or unmix. VASP then calculated the cells in r²SCAN+rVV10 at one k-point, without spin. A learned potential proposes how the ions follow a strain or a field, and directions in which it slides are pinned. That can leave one cell's modulus a fifth too high. The moduli are Voigt's averages, an upper bound. Neighbours are counted within 1.32 times the cation's usual distance to its three nearest anions, and their means are over the cations. The mean bond length averages each kind of bond's median. The formation energy is from the elements' crystals and molecules, with no correction. The electrons' responses are plain r²SCAN's. The spectrum is of independent electrons on a finer mesh, with the empty bands raised by HSE06's shift. Tauc's line is fitted where α is 30,000 to 200,000 per cm, and no gap is given where it ends well below the cells' lowest transitions. The index is at 633 nm, from ε∞ in a finite field, with that spectrum's dispersion.", "check_against_measurements": {"summary": "Against measurements on dense films and bulk glasses of oxides and oxynitrides, this method's mean error, and its root-mean-square error in a change, were: density 1% low and 5% (45 cases); Young's modulus 18% low and 21% (29 cases); index 1% high and 3% (34 cases); dielectric constant κ 3% low and 37% (76 cases); Tauc gap 13% low and 23% (31 cases, and 1 with no value). Over amorphous materials of all sorts, they were 1% high and 2% for 50 bond lengths, and 1% high and 13% for 53 coordination numbers. No formation energy or thermal conductivity was compared.", "properties": {"density": {"bar": "met", "least_change_taken_as_resolved": "12%"}, "Young's modulus": {"bar": "missed, with an error in a change of 21% (23% among films), against a bar of 11% and 64% for predicting no change", "least_change_taken_as_resolved": "26%"}, "refractive index": {"bar": "missed, with an error in a change of 4.1% among films, against a bar of 3.5% and 19% for predicting no change", "least_change_taken_as_resolved": "7%"}, "dielectric constant κ": {"bar": "missed, with an error in a change of 37% (45% among films), against a bar of 15% and 90% for predicting no change", "least_change_taken_as_resolved": "45%"}, "Tauc gap": {"bar": "missed, with an error in a change of 23%, against a bar of 9% and 39% for predicting no change", "least_change_taken_as_resolved": "26%"}, "mean bond length": {"bar": "missed, with an error in a change of 2.7% among films, against a bar of 2% and 22% for predicting no change", "least_change_taken_as_resolved": "4%"}, "mean coordination number": {"bar": "missed, with an error in a change of 13% (15% among films), against a bar of 10% and 69% for predicting no change", "least_change_taken_as_resolved": "17%"}}}, "atoms_in_the_cell": {"Al": 30, "O": 61, "Si": 8}, "density_g_per_cm3": 3.064, "youngs_modulus_gpa": 128.106, "mean_coordination": 4.421, "mean_bond_length_angstrom": 1.778, "formation_energy_ev_per_atom": -3.13, "bulk_modulus_gpa": 108.905, "shear_modulus_gpa": 49.122, "failures": [], "structure_from_the_learned_potential": {"cubic_cell_side_angstrom": 10.296, "positions_angstrom": {"Al": [[0.908, 4.834, 5.317], [0.189, 2.784, 0.354], [5.103, 2.023, 9.902], [8.888, 10.076, 0.592], [9.585, 6.751, 0.364], [2.914, 9.387, 4.633], [9.383, 1.567, 8.494], [9.639, 6.141, 7.783], [6.922, 3.91, 3.58], [1.135, 0.033, 2.599], [4.488, 0.969, 6.581], [7.978, 3.862, 0.398], [6.376, 6.539, 10.256], [1.574, 0.236, 7.253], [0.612, 8.014, 5.771], [4.035, 4.045, 5.069], [4.637, 1.756, 4.118], [9.654, 4.974, 2.655], [4.683, 7.524, 2.777], [7.551, 6.876, 3.972], [7.666, 1.437, 5.601], [8.348, 3.79, 6.485], [2.735, 2.847, 8.408], [1.555, 2.753, 3.579], [3.208, 2.362, 1.472], [3.387, 8.703, 8.502], [9.208, 9.095, 8.292], [1.486, 7.118, 3.13], [6.472, 10.07, 8.158], [1.776, 0.738, 10.054]], "O": [[9.568, 4.056, 1.23], [4.589, 9.684, 7.572], [5.62, 0.287, 9.728], [4.05, 5.58, 5.841], [8.4, 0.233, 4.617], [5.694, 7.338, 6.666], [0.334, 6.035, 9.274], [8.779, 2.157, 6.92], [2.322, 0.459, 1.395], [4.641, 3.052, 8.332], [4.091, 0.283, 4.925], [3.297, 2.355, 3.23], [4.67, 2.547, 5.699], [1.861, 9.254, 6.042], [9.941, 8.45, 4.448], [7.764, 3.168, 4.939], [6.885, 4.247, 7.283], [5.091, 9.056, 2.013], [2.629, 6.087, 0.127], [9.406, 8.444, 10.064], [0.122, 6.527, 2.036], [8.197, 0.212, 9.074], [10.174, 0.153, 7.606], [8.041, 5.336, 3.292], [7.599, 8.832, 7.413], [6.571, 8.276, 10.152], [4.013, 8.486, 10.07], [6.276, 1.43, 3.648], [10.098, 7.77, 7.293], [1.071, 1.111, 3.946], [3.282, 1.916, 9.944], [7.972, 6.459, 8.171], [8.011, 6.778, 5.635], [9.01, 2.98, 9.524], [2.259, 3.77, 5.069], [2.283, 4.549, 8.21], [3.923, 7.952, 4.585], [1.447, 2.884, 1.649], [10.244, 0.9, 0.238], [7.519, 0.518, 1.405], [5.243, 4.105, 3.786], [0.223, 4.1, 3.856], [2.05, 9.829, 8.812], [5.112, 1.76, 1.384], [1.217, 6.538, 4.873], [9.745, 9.771, 2.274], [5.165, 6.367, 1.345], [6.471, 3.303, 9.814], [7.973, 5.793, 0.395], [5.477, 5.595, 9.089], [7.779, 8.324, 3.102], [1.084, 2.268, 9.034], [5.795, 6.736, 4.03], [9.869, 4.844, 6.582], [7.288, 3.107, 1.988], [3.847, 4.032, 1.137], [3.095, 6.428, 2.581], [6.367, 0.933, 6.781], [2.779, 1.515, 7.156], [1.949, 8.831, 3.236], [2.545, 7.205, 8.031]], "Si": [[5.305, 9.174, 0.397], [6.583, 1.591, 2.076], [8.888, 9.367, 3.653], [2.074, 5.959, 8.926], [7.277, 7.294, 6.96], [3.69, 5.581, 1.227], [5.862, 4.157, 8.496], [4.83, 6.861, 5.395]]}}, "structure_relaxed_by_dft": {"cubic_cell_side_angstrom": 10.289, "positions_angstrom": {"Al": [[0.909, 4.831, 5.317], [0.189, 2.785, 0.347], [5.1, 2.027, 9.895], [8.889, 10.073, 0.59], [9.579, 6.752, 0.369], [2.909, 9.37, 4.638], [9.361, 1.566, 8.471], [9.633, 6.13, 7.788], [6.912, 3.923, 3.567], [1.14, 0.039, 2.595], [4.487, 0.971, 6.581], [7.976, 3.861, 0.399], [6.378, 6.534, 10.253], [1.57, 0.235, 7.25], [0.601, 8.007, 5.769], [4.032, 4.039, 5.056], [4.629, 1.736, 4.113], [9.645, 4.975, 2.652], [4.681, 7.525, 2.787], [7.544, 6.876, 3.963], [7.641, 1.443, 5.569], [8.345, 3.785, 6.468], [2.732, 2.846, 8.393], [1.55, 2.759, 3.573], [3.209, 2.352, 1.473], [3.389, 8.697, 8.497], [9.205, 9.087, 8.292], [1.486, 7.115, 3.13], [6.467, 10.07, 8.15], [1.779, 0.747, 10.049]], "O": [[9.566, 4.047, 1.231], [4.589, 9.685, 7.578], [5.623, 0.289, 9.726], [4.062, 5.557, 5.857], [8.393, 0.236, 4.6], [5.682, 7.335, 6.681], [0.336, 6.03, 9.278], [8.767, 2.149, 6.895], [2.337, 0.464, 1.396], [4.639, 3.049, 8.324], [4.089, 0.27, 4.925], [3.294, 2.35, 3.233], [4.667, 2.542, 5.686], [1.848, 9.246, 6.039], [9.922, 8.434, 4.447], [7.755, 3.175, 4.92], [6.887, 4.244, 7.275], [5.088, 9.061, 2.02], [2.633, 6.08, 0.138], [9.405, 8.441, 10.058], [0.124, 6.525, 2.036], [8.194, 0.215, 9.074], [10.166, 0.153, 7.607], [8.032, 5.339, 3.277], [7.595, 8.825, 7.421], [6.57, 8.27, 10.148], [4.007, 8.486, 10.071], [6.276, 1.43, 3.657], [10.086, 7.76, 7.293], [1.057, 1.119, 3.938], [3.283, 1.919, 9.934], [7.967, 6.452, 8.174], [7.996, 6.772, 5.628], [9.0, 2.976, 9.509], [2.258, 3.77, 5.056], [2.279, 4.546, 8.208], [3.903, 7.931, 4.594], [1.452, 2.888, 1.643], [10.247, 0.904, 0.248], [7.521, 0.513, 1.409], [5.234, 4.12, 3.772], [0.221, 4.102, 3.852], [2.055, 9.826, 8.809], [5.109, 1.751, 1.387], [1.218, 6.535, 4.874], [9.748, 9.761, 2.265], [5.168, 6.37, 1.351], [6.467, 3.305, 9.808], [7.972, 5.788, 0.397], [5.47, 5.597, 9.086], [7.776, 8.316, 3.075], [1.084, 2.266, 9.022], [5.791, 6.745, 4.036], [9.865, 4.837, 6.581], [7.28, 3.107, 1.984], [3.858, 4.02, 1.138], [3.094, 6.423, 2.588], [6.365, 0.931, 6.766], [2.776, 1.511, 7.145], [1.947, 8.829, 3.233], [2.545, 7.202, 8.034]], "Si": [[5.307, 9.173, 0.403], [6.583, 1.587, 2.079], [8.882, 9.36, 3.639], [2.072, 5.956, 8.932], [7.27, 7.287, 6.961], [3.698, 5.572, 1.24], [5.859, 4.159, 8.487], [4.825, 6.85, 5.404]]}}, "run_times": ["melt and quench on the learned potential PET-MAD-S 1.6, 6 runs (99 to 102 atoms): 2,827 to 8,168 s each on 4 vCPUs (AMD EPYC, Intel Xeon).", "r²SCAN+rVV10 relaxation in VASP, 6 runs (99 to 102 atoms): 148 to 324 s each on 16 vCPUs (AMD EPYC, Intel Xeon).", "r²SCAN response to a field in VASP, 4 runs (99 to 102 atoms): 338 to 561 s each on 16 vCPUs (Intel Xeon).", "r²SCAN+rVV10 force constants in VASP, 4 runs (99 to 102 atoms): 400 to 535 s each on 16 vCPUs (AMD EPYC, Intel Xeon).", "r²SCAN+rVV10 elastic constants in VASP, with no result: 936 s on 16 vCPUs (AMD EPYC).", "HSE06 levels in VASP, 4 runs (99 to 102 atoms): 76 to 144 s each on 16 vCPUs (AMD EPYC, Intel Xeon).", "r²SCAN optical spectrum in VASP, 4 runs (99 to 102 atoms): 220 to 470 s each on 16 vCPUs (AMD EPYC, Intel Xeon).", "r²SCAN+rVV10 elastic constants in VASP, 5 runs (99 to 102 atoms): 489 to 933 s each on 16 vCPUs (AMD EPYC, Intel Xeon)."]}